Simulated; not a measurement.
{"material": "amorphous Si₅₆Ca₃₂Al₁₂ oxide", "nominal_atomic_percent": {"Al": 4.58, "Ca": 12.21, "O": 61.83, "Si": 21.37}, "how_its_cells_were_made": "The learned potential PET-MAD-S 1.6 cooled 6 melts of about 98 atoms (starting temperature 4000 to 4200 K) at 88 to 93 K/ps, with its pressure corrected to DFT's, to 45% of their starting temperature, and then to 300 K in a few ps. VASP, in r²SCAN+rVV10 without spin, then relaxed each glass's atoms and volume at 0 K. Springs kept the hot anions from pairing. So fast a quench leaves more disorder than a real glass has, and the composition may really crystallise or unmix.", "cell": "Number 1 of 6. One cell's values scatter about the glass's.", "atoms_in_the_cell": {"Al": 4, "Ca": 12, "O": 60, "Si": 21}, "structure": {"method": "A learned potential's quench, last relaxed in r²SCAN+rVV10 by our DFT code.", "cubic_cell_side_angstrom": 10.721, "positions_angstrom": {"Al": [[4.47, 6.62, 3.13], [1.97, 0.56, 7.95], [6.15, 1.32, 10.3], [3.97, 3.21, 3.12]], "Ca": [[7.2, 2.63, 6.72], [3.37, 3.19, 6.78], [2.39, 8.61, 5.44], [0.37, 0.42, 3.52], [1.54, 5.38, 1.12], [9.8, 4.21, 4.8], [3.19, 0.7, 0.39], [9.78, 4.77, 9.5], [8.22, 6.33, 6.65], [2.04, 8.17, 8.64], [7.83, 6.27, 1.34], [7.58, 1.18, 3.13]], "O": [[3.79, 1.48, 2.53], [4.45, 4.39, 1.81], [4.95, 0.08, 4.51], [4.43, 8.23, 3.9], [2.67, 2.14, 8.91], [1.41, 4.63, 5.53], [5.67, 3.31, 3.8], [1.02, 6.25, 3.45], [3.52, 5.77, 4.35], [0.78, 6.81, 10.07], [6.55, 9.54, 2.97], [7.91, 8.7, 0.99], [9.61, 0.42, 7.66], [7.86, 0.56, 5.18], [9.61, 7.58, 2.46], [5.97, 6.3, 7.97], [5.97, 4.89, 10.25], [1.3, 6.99, 6.81], [0.41, 8.73, 4.24], [10.15, 8.61, 8.67], [6.37, 0.17, 7.18], [9.94, 4.96, 1.5], [5.0, 0.34, 9.5], [4.11, 7.15, 9.69], [1.1, 1.76, 6.96], [1.96, 4.57, 8.02], [5.65, 8.85, 8.4], [9.92, 2.57, 8.77], [1.27, 10.63, 9.47], [0.97, 9.78, 7.02], [3.74, 7.68, 7.14], [9.4, 2.59, 6.17], [9.6, 0.53, 10.47], [2.36, 10.66, 4.34], [3.57, 10.57, 7.47], [3.59, 6.91, 1.59], [9.65, 2.57, 2.99], [3.38, 4.38, 10.18], [5.34, 3.68, 7.82], [7.77, 4.53, 8.25], [2.93, 9.14, 0.11], [9.25, 10.36, 2.54], [7.51, 4.56, 5.13], [6.65, 0.35, 0.97], [10.42, 9.01, 0.45], [9.53, 6.5, 4.82], [7.49, 1.69, 9.28], [10.18, 5.16, 7.27], [8.88, 6.82, 10.16], [6.15, 6.02, 3.22], [8.78, 2.93, 0.4], [7.72, 4.17, 2.44], [1.08, 0.45, 1.33], [6.5, 8.9, 5.47], [2.22, 3.96, 3.06], [5.1, 2.5, 0.21], [5.42, 8.56, 0.79], [3.54, 2.34, 4.79], [8.72, 9.11, 6.63], [0.94, 3.75, 10.39]], "Si": [[8.96, 1.88, 9.89], [0.99, 5.46, 6.97], [2.06, 5.16, 4.12], [0.34, 10.63, 0.06], [6.23, 4.78, 8.59], [6.7, 4.54, 3.73], [10.18, 7.69, 10.0], [9.31, 9.01, 1.76], [5.54, 9.31, 4.23], [10.11, 9.63, 7.4], [6.56, 9.52, 1.35], [2.16, 3.62, 9.4], [4.75, 4.06, 0.28], [3.94, 7.97, 0.4], [10.5, 7.33, 3.88], [4.85, 7.45, 8.23], [9.19, 3.6, 1.85], [7.43, 10.09, 6.14], [3.59, 0.89, 4.06], [10.25, 1.89, 7.29], [5.08, 10.34, 8.08]]}}, "density": {"method": "The volume that VASP's r²SCAN+rVV10 gave after the learned potential's quench.", "known_error": "It was 4% from the measured density (root mean square) in 45 oxide glasses and dense films.", "g_per_cm3": 2.88}, "thermal_conductivity": {"method": "Calculated by the harmonic theory of Allen and Feldman, in r²SCAN+rVV10 without spin, by our plane-wave PAW DFT code. That relaxed the cell's atoms again at its volume, to 0.003 eV/Å, and found its force constants by perturbation theory, at 500 eV and Γ. They were interpolated to 4×4×4 wavevectors, with the long-ranged forces of the Born charges. A mode's diffusivity sums its couplings to the others by the heat flux, and we gave that sum's delta function a Gaussian's standard deviation of 1.4 meV, which is four spacings of the lower half of the modes. The modes have Bose–Einstein statistics, and the structure is frozen at every temperature. Anharmonicity, the long free paths of sound waves, any electrons' heat and a film's interfaces are left out.", "known_error": "It usually reads low, and it failed its check on films. For about 55 bulk oxide glasses at room temperature, it gave a median 0.8 of the measured value, and 0.65 to 1.1 for eight in ten. About a quarter of those were measured as diffusivities, which we multiplied by our own heat capacities. For 19 oxide and nitride films the median was 0.8 too, but that range was 0.5 to 1.6, and it predicted the changes between one laboratory's films no better than assuming none. In–Zn and In–Ga–Zn oxides read 0.45 to 0.75, and no oxide of Hf or Zr could be checked. Other temperatures are nearly unchecked, and the cold values can be much lower still, as Si₃N₄'s was at 100 K.", "at_300_k_w_per_m_k": 0.941, "along_x_y_and_z_at_300_k_w_per_m_k": [0.983, 0.94, 0.901], "by_temperature_w_per_m_k": {"100 K": 0.484, "150 K": 0.67, "200 K": 0.794, "250 K": 0.88, "300 K": 0.941, "400 K": 1.02, "500 K": 1.07, "600 K": 1.1}}, "dielectric_response": {"method": "Perturbation theory in r²SCAN+rVV10 by our DFT code, on a shifted 2×2×2 mesh, with the ions' part from the harmonic modes at Γ. One soft mode can dominate that part in a cell.", "known_error": "These weren't themselves checked against measurements. In 356 oxide cells both constants were a median 2% above those of a method in VASP, whose static constant erred by about 25% against measured oxides. That one was 1.6 to 1.8 times too high for five of nine films with much La or Zr, and only 0.4 to 0.6 of the four highest measured constants, those of Nb₂O₅, SrTa₂O₆, LaLuO₃ and a bismuth borate.", "electronic_dielectric_constant": 2.68, "static_dielectric_constant": 8.46, "mean_born_charges_e": {"Al": 2.84, "Ca": 2.4, "O": -1.76, "Si": 3.13}}, "run_times": ["r²SCAN+rVV10 relaxation, perturbation theory with a field and Allen–Feldman sums in our DFT code (97 atoms): 389 s on 16 vCPUs (AMD EPYC)."]}